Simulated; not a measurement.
{"formula": "SrClF", "space_group": "P4/nmm", "property": "point defect", "of": {"defect": "S on F's site"}, "method": {"name": "HSE06 supercell at one k-point, with the atoms held where r²SCAN left them after a search in PBEsol, and corrected for its size", "program": "VASP 6.6.1, with our DFT code for the band gap and the permittivities, and pydefect 0.10.1 for the correction"}, "notes": ["The remaining notes are on the crystal's structure and ground state.", "The gap of a halide in r²SCAN is typically 25 to 35% too narrow, by our tests."], "caution": "Some of these results are doubtful; see the notes after them.", "structure": {"origin_choice": 2, "cell": {"a": 4.124, "c": 6.98}, "sites": [["Sr", "2c", 0.25, 0.25, 0.2002], ["Cl", "2c", 0.25, 0.25, 0.6453], ["F", "2a", 0.75, 0.25, 0]], "relaxed_in": "r²SCAN", "starting_structure": "a measured one from the Crystallography Open Database"}, "values": {"host_band_gap_eV": 7.37, "stable_charges": [3, 2, 1, 0, -1], "transition_levels": [{"charges": "+3/+2", "above_valence_band_eV": 0.84, "below_conduction_band_eV": 6.53}, {"charges": "+2/+1", "above_valence_band_eV": 1.2, "below_conduction_band_eV": 6.17}, {"charges": "+1/0", "above_valence_band_eV": 2.74, "below_conduction_band_eV": 4.63}, {"charges": "0/-1", "above_valence_band_eV": 3.22, "below_conduction_band_eV": 4.15}]}, "ground_state": {"method": "r²SCAN", "program": "our DFT code", "energy_above_hull_meV_per_atom": 0, "magnetic_order": "none"}, "notes_on_the_results": {"notes": ["Charges from +3 to −1 were calculated, in a supercell of 48 atoms whose images lie 10.8 Å apart. There, at one mean-value k-point, away from Γ, VASP relaxed 15 defect structures with PBEsol, and then, with r²SCAN, the best at each charge that the defect held. A relaxation stops, often at its first step in the second functional, once it is predicted to gain under 4 meV more in the first or 8 meV in the second, and that gain is counted. One that runs out of steps may have up to 50 meV left. The size correction (after Kumagai and Oba) uses a static permittivity of 8.1.", "VASP then ran HSE06 on five of the defect's structures and on the perfect cell, with the atoms held. Those are the states that were stable in r²SCAN or might become so, and the hybrid hasn't tested any other charge. The valence-band top is the perfect cell's highest level, moved by r²SCAN's step from its k-point to the true top, and the gap of 7.4 eV is HSE06's by our DFT code.", "As the Fermi level rises through the gap, the defect's charge goes from +3 to +2, then +1, then 0, then −1. (+3/+2) lies 0.84 eV above the valence-band top and 6.53 eV below the conduction-band bottom. (+2/+1) lies 1.20 eV above the valence-band top and 6.17 eV below the conduction-band bottom. (+1/0) lies 2.74 eV above the valence-band top and 4.63 eV below the conduction-band bottom. (0/−1) lies 3.22 eV above the valence-band top and 4.15 eV below the conduction-band bottom.", "Counting from the valence-band top, the study from r²SCAN's energies, in the same gap, has (+3/+2) at 0.61 eV; (+2/+1) at 1.27 eV; (+1/0) at 2.48 eV; (0/−1) at 3.27 eV.", "At a charge of −1, it has 4 Sr at 2.67 Å and 4 F at 3.06 Å, where F had 4 Sr at 2.49 Å and 4 F at 2.92 Å. At a charge of 0, with one unpaired electron and 73% of the atoms' spin on one S, it has 4 Sr at 2.72 to 2.84 Å, 4 F at 2.95 to 3.07 Å and 1 Cl at 2.96 Å, where F had 4 Sr at 2.49 Å and 4 F at 2.92 Å. At a charge of +1, it has 1 Cl at 2.07 Å and 2 F at 2.83 Å, where F had 4 Sr at 2.49 Å and 4 F at 2.92 Å (of which 4 Sr are now 2.74 to 3.33 Å away and 2 F are now 3.29 Å away), and lies 0.7 Å off the site. At a charge of +2, with one unpaired electron and 63% of the atoms' spin on one S, it has 2 Cl at 2.23 Å, where F had 4 Sr at 2.49 Å and 4 F at 2.92 Å (of which 4 Sr are now 2.74 to 4.15 Å away and 4 F are now 3.48 Å away), and lies 2.1 Å off the site. At a charge of +3, it has 2 Cl at 2.03 Å and 2 F at 2.89 Å, where F had 4 Sr at 2.49 Å and 4 F at 2.92 Å (of which 4 Sr are now 2.74 to 3.59 Å away and 2 F are now 3.21 Å away), and lies 1.3 Å off the site, and 2 Sr atoms have moved 0.6 to 0.8 Å away from the defect's site.", "At a charge of +2 it has moved so far that it is really an interstitial beside a vacancy. Only the nearest neighbours are listed, so longer bonds may be left out.", "In the study in r²SCAN, the last hole at a charge of +3 and +2 is bound hardly more deeply, if at all, than one that traps itself in the perfect crystal, which gains 1.19 eV with its self-interaction avoided. So it may belong or pass to the host, and those charges may not be stable. HSE06 often makes so wide a gap too narrow, by a few tenths of an eV or, in the widest, by over 2 eV, so levels may lie further from one edge or both than is given, and one just inside the true gap may be missed."], "on_the_method": {"known_error": "Only two deep acceptors' levels were checked, which were 0.06 and 0.13 eV deeper than measured."}}, "run_times": {"this_property": ["Our DFT code, r²SCAN single point (6 atoms, 72 k-points): 8 s on 4 vCPUs (Intel Xeon).", "Our DFT code, HSE06 single point (6 atoms, 75 k-points): 8 s on 16 vCPUs (Intel Xeon).", "Our DFT code, r²SCAN single point with band energies (6 atoms, 245 k-points, bands at 4 k-points): 9 s on 4 vCPUs (Intel Xeon).", "Our DFT code, r²SCAN DFPT Γ-point phonons, permittivity and Born charges with their ground state (6 atoms, 72 k-points, further k-points of its own for the field's response): 15 s on 4 vCPUs (AMD EPYC).", "pydefect, finite-size charge corrections, 20 runs: 1 to 3 s each on 4 vCPUs (AMD EPYC), summing to 44 s.", "Its runs, timed or not, include those on the perfect crystal, and the semilocal search for the defect's structures."]}}